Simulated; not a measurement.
{"formula": "TlRu(PO4)2", "space_group": "R-3", "property": "Bader charges", "method": {"name": "r²SCAN, with Bader's analysis of the density", "program": "our DFT code", "known_error": "In our tests on over 100 crystals, our DFT code's and VASP's mean charges of an element differed by 0.01 e in the median, and by about 0.3 e at most, in perchlorates, where our DFT code's match a calculation with all the electrons."}, "notes": ["Sites are numbered by element in the order of the structure's list, and are given only where an element's atoms differ by 0.05 e or more.", "A Bader charge is not an oxidation state: in a salt it's usually smaller, and in an alloy it also counts how the atoms share the space.", "Our own script averages the atoms' charges, and gives any maximum of the density on a bond between two like atoms of a non-metal or metalloid to those atoms.", "The values leave out spin–orbit coupling.", "The remaining notes are on the crystal's structure and ground state.", "The magnetic orders were compared without spin–orbit coupling, which is strong on Ru, and can change which is lowest.", "r²SCAN can choose the wrong magnetic order, or give one to a crystal that really has none."], "caution": "The crystal's structure or ground state is in some doubt; see the notes after the results.", "structure": {"cell": {"a": 4.802, "c": 25.649}, "sites": [["Tl", "3a", 0, 0, 0], ["Ru", "3b", 0, 0, 0.5], ["P", "6c", 0, 0, 0.2327], ["O", "6c", 0, 0, 0.2907], ["O", "18f", 0.0154, 0.3824, 0.8773]], "relaxed_in": "r²SCAN", "starting_structure": "a calculated one, made by putting other elements into a structure from the Materials Project or the Crystallography Open Database and relaxing it with the learned potential PET-OMat"}, "values": {"mean_charges_e": {"Tl": 0.88, "Ru": 2.29, "P": 3.86, "O": -1.36}, "charges_of_unlike_sites_e": {"O1": -1.49, "O2": -1.32}, "mean_basin_volumes_Å3": {"Tl": 31.9, "Ru": 9.6, "P": 2.9, "O": 15.1}}, "ground_state": {"method": "r²SCAN", "program": "our DFT code", "energy_above_hull_meV_per_atom": 26, "magnetic_order": "antiferromagnetic"}, "notes_on_the_results": {"notes": ["The remaining notes are on the crystal's structure and ground state.", "A non-collinear magnetic order, of which none was calculated, is likely to be lower.", "Without a U, the gap in r²SCAN of a compound with moments on an open d shell can be several times too narrow."]}, "run_times": {"this_property": ["Our DFT code, r²SCAN single point with Bader charges (24 atoms, 128 k-points, spin-polarised): 42 s on 16 vCPUs (Intel Xeon)."]}}